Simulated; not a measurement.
{"formula": "Cs3RbK2As2", "space_group": "P3m1", "property": "effective masses", "method": {"name": "r²SCAN+rVV10 without spin–orbit coupling or phonons, as the bare bands' conductivity masses, averaged over each edge's carriers at 300 K", "program": "The DFT code and BoltzTraP2 26.3.1"}, "notes": ["A carrier's mass is the harmonic mean over directions.", "The distance to the next band is the least at one k-point, among the states within 0.1 eV of the edge."], "caution": "Some of these results are doubtful; see the notes after them.", "values": {"electron_mass_mₑ": 0.21, "electron_masses_by_direction_mₑ": {"in the ab plane": 0.21, "along c": 0.2}, "electron_density_of_states_mass_mₑ": 0.19, "effective_density_of_conduction_states_at_300_K_per_cm3": 2.2e+18, "conduction_bottom_at": "Γ", "distance_to_the_next_conduction_band_eV": 1.64, "hole_mass_mₑ": 2.3, "hole_masses_by_direction_mₑ": {"in the ab plane": 2.3, "along c": 2.2}, "hole_density_of_states_mass_mₑ": 4.3, "effective_density_of_valence_states_at_300_K_per_cm3": 2.3e+20, "valence_top_at": "M", "distance_to_the_next_valence_band_eV": 0.07}, "structure": {"cell": {"a": 5.871, "c": 11.281}, "sites": [["Cs", "1a", 0, 0, 0], ["Cs", "1a", 0, 0, 0.3325], ["Cs", "1b", "1/3", "2/3", 0.5037], ["Rb", "1b", "1/3", "2/3", 0.8351], ["K", "1c", "2/3", "1/3", 0.1609], ["K", "1c", "2/3", "1/3", 0.6717], ["As", "1a", 0, 0, 0.6713], ["As", "1b", "1/3", "2/3", 0.1632]], "relaxed_in": "r²SCAN+rVV10", "starting_structure": "a calculated one from the Open Quantum Materials Database"}, "ground_state": {"method": "r²SCAN+rVV10", "program": "dft", "energy_above_hull_meV_per_atom": 3, "magnetic_order": "none"}, "notes_on_the_results": {"notes": ["The gap of these bands, 0.35 eV, is well under HSE06's with spin–orbit coupling, 0.63, so a light band's mass is probably too light.", "The remaining notes are on the crystal's structure and ground state.", "In r²SCAN+rVV10, a gap as narrow as this crystal's is often half the real one, or less."], "on_the_method": {"known_error": "These bands' gap is far from HSE06's, which our tests don't cover, and a light band's mass can then be off by a factor of two or more."}}, "run_times": {"this_property": ["r²SCAN+rVV10 single point with band energies, 2 runs (8 atoms, 81 k-points): 16 s (bands at 28 k-points) and 16 s (bands at 19 k-points) on 4 vCPUs (Intel Xeon).", "r²SCAN+rVV10 single point with band energies, 4 runs (8 atoms, 81 k-points): from 13 s (bands at 174 k-points) to 33 s (bands at 320 k-points) on 16 vCPUs, summing to 85 s.", "BoltzTraP2, band interpolation and Boltzmann transport (8 atoms, 6 bands, 276 irreducible k-points): 14 s on 4 vCPUs (AMD EPYC).", "Together these used 26 vCPU-minutes."]}}